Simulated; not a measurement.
{"formula": "CaMg2Ga2", "space_group": "I4/mmm", "property": "orbital make-up of the electronic states", "method": {"name": "r²SCAN, with Löwdin's projections of the states", "program": "our DFT code", "known_error": "In our tests on 61 crystals, our DFT code and VASP agreed within 0.05 eV on a centre and 1 point on a share nine times in ten, but another choice of orbitals often changes a share by 10 to 60% of itself, and typically moves a centre by 0.1 eV, or by 0.3 for an early metal's d and 0.7 for a metal's p."}, "notes": ["Our DFT code projects the states on free atoms' orbitals, made orthogonal by Löwdin's method, and our own script averages over energy, so counts and shares are approximate.", "A shell's centre is the mean energy of the middle 80% of its filled states, over all its element's atoms, and its marks are the means around their 10% and 90% points. Its count includes its share of the bonds, so a formally empty shell has one too.", "Energies are from the Fermi level, and states are counted down to −17 eV. A shell may have gaps between its marks, so its centre is a mean and needn't be a level. Weight in a distant band can pull a mark far out, and the centre too.", "Densities of states are of both spins, and are converged to about 5%, except beside narrow peaks and in dips. Those at the Fermi level are averaged over about 0.1 eV, so beside a steep edge they take in its tail.", "The rest of the states lies in shells that aren't named, such as most elements' outer s, or in no orbital, as between the atoms. Most metals' empty p shells aren't projected on, so their neighbours' counts and shares take in part of that weight.", "The empty d shell of Ca is projected on for the shares, and not for the counts.", "The d shell of Ca is wide enough to take in part of the neighbours' states, so its weight at the Fermi level can be too high."], "structure": {"cell": {"a": 4.357, "c": 11.86}, "sites": [["Ca", "2a", 0, 0, 0], ["Mg", "4d", 0, 0.5, 0.25], ["Ga", "4e", 0, 0, 0.3969]], "relaxed_in": "r²SCAN", "starting_structure": "a calculated one from the Alexandria database"}, "values": {"filled_shells": {"Ga 4s": {"electrons_per_atom": 1.4, "centre_eV": -6.25, "lower_mark_eV": -7.9, "upper_mark_eV": -2.3}, "Ga 4p": {"electrons_per_atom": 3.3, "centre_eV": -1.85, "lower_mark_eV": -4.9, "upper_mark_eV": -0.3}}, "states_at_the_fermi_level_per_eV_per_atom": 0.47, "mean_states_per_eV_per_atom_in_ranges_from_the_fermi_level": {"−1.5 to 0 eV": 0.52, "−0.3 to 0 eV": 0.55, "0 to 0.3 eV": 0.34, "0 to 1.5 eV": 0.31}, "shares_at_the_fermi_level_percent": {"Ga 4p": 69, "Ca 3d": 18, "Ga 4s": 2, "the rest": 11}, "states_at_the_fermi_level_per_eV_per_atom_of_its_element": {"Ca 3d": 0.42, "Ga 4s": 0.027, "Ga 4p": 0.82}}, "ground_state": {"method": "r²SCAN", "program": "our DFT code", "energy_above_hull_meV_per_atom": 0, "magnetic_order": "none"}, "notes_on_the_results": {"notes": ["Within 1.5 eV of the Fermi level the density of states, per eV and atom and averaged over about 0.1 eV, is highest (0.61) at −0.35 eV. Within 1.5 eV of the Fermi level it is lowest (0.22) at +0.45 eV."]}, "run_times": {"this_property": ["Our DFT code, r²SCAN single point with density of states, 2 runs (5 atoms, 9×9×9 k-mesh, 16×16×16 k-mesh for the density of states): 28 s each on 4 vCPUs (AMD EPYC).", "Of these, the runs added for the analysis of the shells (methods run: r²SCAN) used 1.9 vCPU-minutes.", "Of these, the runs added for the analysis of the Fermi level (methods run: r²SCAN) used 1.9 vCPU-minutes.", "A calculation may also rest on runs that weren't added for it."]}}